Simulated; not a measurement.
{"series": "F in place of the O on the dangling bonds in a stack of amorphous HfO₂ on monolayer MoS₂", "what_changes": "the site", "about": "These values are gathered from the members' own records, and the series may have further members that aren't given here. A pair of members is compared in the methods that have both. The methods disagree on it if two put it in opposite orders, each by more than any stated margin, and it's otherwise too close to tell if one is within that margin. Signs are counted likewise. A percentage is null where the mean size is within the margin. Agreement between methods doesn't show that they're right.", "quantities": [{"quantity": "the energy that passivation takes up, in eV, with atoms exchanged with their elements and the Fermi level at mid-gap in monolayer MoS₂", "methods_and_checks": ["Plane-wave PAW DFT, with waves that fade out about a cutoff of 510 eV and end at 561, the one k-point (¼, ¼, ¼) and 0.01 eV of Gaussian smearing. The meta-GGA r²SCAN and the screened hybrid HSE06 each relaxed all the atoms, at a fixed lattice. In this stack r²SCAN has rVV10 and HSE06 has D3(BJ), and the others have no dispersion. In the model that corrects for periodic images, the sheet has its bulk crystal's permittivities over one layer's spacing, and a further 0.6 Å of vacuum, with smoothed edges, parts it from the insulator on each side. That width was fitted to the far atoms' potentials in 58 charged states of such stacks with glasses, and in five with h-BN. The learned potential PET-MAD proposed the forms. Each defect is in its lowest held charge, and a group such as OH is whole unless a note says otherwise. A layer's band edges are calculated apart, in the same functional on a k-mesh, and lined up by the potential at its inner atoms. They are the bulk material's, and lack a thin layer's confinement, though a monolayer's are those of the lone sheet. A crystal's have r²SCAN's shift from spin–orbit coupling, which nothing else has, and a glass's lie in the tails of its bands. Against 10 measured activation energies of H₂'s reaction with dangling bonds and of the H's loss, with zero-point terms, HSE06 was 0.35 eV off on average (16% of their size). That missed our marks, but beat predicting no change between like cases. The others' mean misses were: HISS 0.36 eV (17%), r²SCAN 0.39 eV (18%). At the Si and Ge of a channel, its barriers counted from H₂ in the gas were on average 0.33 eV too low (21%), and its energies to free an H atom 0.48 eV too high (18%). Some of the measured barriers count from H₂ dissolved in the oxide, which could move that first error by 0.1 eV (6%) either way. Those are all in Si, SiGe, SiC or SiO₂, and no other material's, passivant's or step's energy was checked. r²SCAN's anharmonic X–H stretches were on average 2.6% from 12 measured ones, some of them on free surfaces. That failed our check, as it did no better between like cases than predicting no change. Against 10 measured levels of dangling bonds at Si and SiC under SiO₂, HSE06 was 0.58 eV off on average (28% of the gap). That failed our check, as it did no better between like cases than predicting no change. On Si its +1/0 levels were on average 0.31 eV too low (28%), and its 0/−1 levels 0.13 eV too high (12%). On SiC those of a C adatom over a second-layer C, which may not be the measured centre, were 2.01 eV too high (62%). Against 46 measured levels of main-group defects in bulk crystals, placed in the middle of such stacks' channels, HSE06 gave a value for 43, and was 0.13 eV off on average (7% of the gap). That missed our marks, but beat predicting no change between like cases. Against 24 measured levels of transition metals placed likewise, HSE06 was 0.18 eV off on average (13% of the gap). That passed our check. Against 9 measured levels in insulators, which are less surely assigned, HSE06 gave a value for 7, and was 0.54 eV off on average (8% of the insulator's calculated gap), mostly too low. That missed our marks, but beat predicting no change between like cases. Against 36 measured valence offsets at insulators, HSE06 was 0.73 eV off on average (36% of their size), mostly too low. That missed our marks, but beat predicting no change between like cases. HSE06's isotropic hyperfine couplings were a median of 22% from 9 measured ones. That missed our marks, but beat predicting no change between like cases."], "members": [{"member": "a dangling bond on O, backed by one Hf, at H194, 2.0 Å into the amorphous HfO₂ from interface 1, monolayer MoS₂ under amorphous HfO₂", "note": "At mid-gap HSE06 has the charge −1 when bare, and 0 with the passivant.", "HSE06": -3.55, "HISS": -3.85, "r²SCAN": -3.23}, {"member": "a dangling bond on O, backed by three Hf, at H191, 2.0 Å into the amorphous HfO₂ from interface 1, monolayer MoS₂ under amorphous HfO₂", "note": "At mid-gap HSE06 has the charge −1 when bare, and 0 with the passivant. ", "HSE06": -2.26, "HISS": -2.5, "r²SCAN": -2.02}, {"member": "a dangling bond on O, backed by three Hf, at H196, 1.5 Å into the amorphous HfO₂ from interface 2, monolayer MoS₂ over amorphous HfO₂", "note": "At mid-gap HSE06 has the charge −1 when bare, and 0 with the passivant. Bare: In HSE06's charge +1 every held start rebonded, so that the defect left the site at which it was made, or spread into the glass. A level to a charge that stayed includes that rearrangement, which needn't be undone when the carrier returns.", "HSE06": -2.9, "HISS": -3.16, "r²SCAN": -2.69}, {"member": "a dangling bond on O, backed by two Hf, at H192, 1.2 Å into the amorphous HfO₂ from interface 1, monolayer MoS₂ under amorphous HfO₂", "note": "At mid-gap HSE06 has the charge −1 when bare, and 0 with the passivant.", "HSE06": -2.94, "HISS": -3.23, "r²SCAN": -2.76}, {"member": "a dangling bond on O, backed by two Hf, at H193, 1.2 Å into the amorphous HfO₂ from interface 1, monolayer MoS₂ under amorphous HfO₂", "note": "At mid-gap HSE06 has the charge −1 when bare, and 0 with the passivant.", "HSE06": -2.47, "HISS": -2.77, "r²SCAN": -2.25}, {"member": "a dangling bond on O, backed by two Hf, at H195, 1.2 Å into the amorphous HfO₂ from interface 2, monolayer MoS₂ over amorphous HfO₂", "note": "At mid-gap HSE06 has the charge −1 when bare, and 0 with the passivant. Bare: In HSE06's charge +1 every held start rebonded, so that the defect left the site at which it was made, or spread into the glass. A level to a charge that stayed includes that rearrangement, which needn't be undone when the carrier returns.", "HSE06": -2.61, "HISS": -2.9, "r²SCAN": -2.41}, {"member": "a dangling bond on O, backed by two Hf, at H198, 1.4 Å into the amorphous HfO₂ from interface 2, monolayer MoS₂ over amorphous HfO₂", "note": "At mid-gap HSE06 has the charge −1 when bare, and 0 with the passivant.", "HSE06": -2.88, "HISS": -3.18, "r²SCAN": -2.69}], "agreement": {"margin": 0.05, "all methods": {"on_each_member's_sign": {"agree": 7, "disagree": 0}, "on_each_pair's_order": {"agree": 18, "disagree": 0, "too_close_to_tell": 3}}, "HISS against HSE06": {"on_each_member's_sign": {"agree": 7, "disagree": 0}, "on_each_pair's_order": {"agree": 18, "disagree": 0, "too_close_to_tell": 3}, "mean_difference": -0.283, "mean_absolute_difference_as_percent_of_the_mean_size": 10.1, "mean_absolute_difference_in_changes_between_members_as_percent_of_their_mean_size": 5.3}, "r²SCAN against HSE06": {"on_each_member's_sign": {"agree": 7, "disagree": 0}, "on_each_pair's_order": {"agree": 19, "disagree": 0, "too_close_to_tell": 2}, "mean_difference": 0.223, "mean_absolute_difference_as_percent_of_the_mean_size": 8.0, "mean_absolute_difference_in_changes_between_members_as_percent_of_their_mean_size": 10.6}}}]}